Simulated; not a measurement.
{"film": "Rh", "face": "Rh(100)", "precursor": "Rh(acac)(cod)", "co_reactants": ["NH3"], "abbreviations": {"Hacac": "acetylacetone (enol), C5H8O2", "acac": "acetylacetonate, C5H7O2", "cod": "1,5-cyclooctadiene, C8H12"}, "about": "A calculated cycle of thermal atomic layer deposition (ALD), in growth on one face of the film itself, so it says nothing of nucleation on another material. Its values are calculated, and use a measurement only where they say so. The precursor and the process may never have been tried, and volatility wasn't calculated. * marks an adsorbed species, (g) a gas and (s) a solid. Formulas show which atoms are joined, and no multiple bonds.", "caveat": "In rev-vdW-DF2's tests of this slab with Cl, CO and an adatom, a finer k-mesh than the energies' moved an energy of adsorption by up to 0.01 eV (0.6%), a wider cell (where the site was the same) by 0.007 eV (0.4%), and more held layers by 0.02 eV (1.1%), where the percentages are of those energies' mean size.", "series": ["Thermal ALD on Rh(100) with NH3, in which the metal's precursor changes", "Thermal ALD on Rh(100) from Rh(acac)(cod), in which the co-reactant changes", "Thermal ALD from Rh(acac)(cod) and NH3, in which the film or its face changes"], "conditions": "Rh(acac)(cod) at 10 Pa for 2 s, then NH3 at 100 Pa for 10 s, each followed by 5 s in vacuum.", "method": {"slab": "The slab was cut from the crystal at rev-vdW-DF2's lattice (a = 3.811 Å), and is 7.6 Å thick, with its lowest 60% of atoms held. In rev-vdW-DF2 its surface energy is 14% above that of the lowest face that was tried, (111).", "dft": "Plane-wave PAW DFT in our DFT code. Each adsorbed fragment and each step was calculated alone on a slab about 11 to 14 Å wide. Learned potentials proposed poses and paths, and rev-vdW-DF2 gave the structures and the adsorbates' harmonic vibrations. r²SCAN+rVV10, optB88-vdW and RPBE are single points on those. optB88-vdW is close kin to rev-vdW-DF2, so their agreement shows little. RPBE has no dispersion, and can leave a molecule unbound on those structures, which acts as a false barrier to its landing, so its kinetics means little for bulky precursors.", "network": "The steps were listed by rule: the loss of each ligand, the scissions of small fragments, chosen transfers of H and of ligands, and the ways to volatile products. A step outside that list may be faster. A metal complex or silane that any of our cycles doses is taken only in the pose in which it lands, even where a step makes it on the face. Some have a form that is lower by 0.2 to about 2 eV, so such a step can be far too slow. A larger ligand breaks down only by the one or two routes that a rough search with the learned potential PET-MAD found easiest, and takes H in one order. That choice matters: for one Ru precursor, adding other cycles' carbon fragments cut the growth 7 to 600 times, and the precursor's own deposition thousands of times.", "rates": "Harmonic transition-state theory, on the adsorbates' own modes less a saddle's lowest, with those under 50 cm⁻¹ raised to that, and ideal gases with their full entropy. There's no tunnelling, and equivalent paths count once. Diffusion and a molecule's landing in its adsorbed state are assumed to have no barrier. An atom joins or leaves a solid, with no barrier, as a bare adatom. On a flat face a lone one usually lies well above the solid, so the last ligand may leave more easily at a real step or island. A metal atom can also do so with one of the face's O, as at a kink, and in a further run with one halogen. Either can give etching, which may or may not be real. Where DFT's layers of a compound film's own elements, or of Al or Zn, gather into islands, atoms also pass straight between those and the solids, which can speed etching as well as growth, though a step's values are a lone adatom's. Other atoms first have to leave theirs.", "simulation": "Our own mean-field rate equations, with 15 sites a nm² and nothing fitted to measurements, ran from the clean face for up to 100 cycles. Residues can go on building up for thousands, so even a growth that isn't marked as still changing may later fall, or stop. By-products never return, one with a metal, Si or B but no C or H leaves no faster than its vapour pressure in that functional allows (where it isn't also a reactant, and the calculated solids and 100 Pa of O2 can make it up; RPBE's is often many powers of ten above the others', and can give false etching), and the face keeps its structure. In a cycle, residues stay on top and block the face, and a solid that their chemical potentials favour is only noted. The precursor was also run by itself, on the steps that all its cycles on this face share, and once more with its metal's carbides, nitrides, oxides and phosphides free to grow and one atomic layer of the film within reach. Any carbon of its own can also become graphite, with no barrier, in a third such run, and in no other. In those three its own O, and its N except on a nitride, are crowded as its other fragments are. No other solid has a surface of its own, so the model can miss the growth of an oxide that ends a real window. The cycles ended sooner only where they repeated exactly, or were very slow to integrate. Any others are marked as still changing if their deposit varied by over 5% plus 0.005 atoms a nm² in the last 30, unless they swing. A swing's mean can depend on the time steps. Bare foreign adatoms that are under 1e-20 a site name no solid, unless the face also holds islands of them, or bare carbon chains.", "crowding": "A fragment's binding weakens as in DFT's layers of it, or of one with the same two or more atoms other than H, and steeply beyond the densest, which a small cell can make too sharp for a large ligand. Any other, and NH3, is raised by the layer's spreading pressure times its van der Waals footprint, and if it's volatile by at most its binding. Any attraction in DFT's layers is left out, unless single atoms gather into islands. A gas with a calculated vapour pressure counts as volatile above 1e-4 Pa, a sharp switch that can itself start or stop the growth. Only this cycle's own layers lend their curves, so another cycle on this face may crowd the same fragment differently. A molecule that may lie on top of the layer takes almost no room, so one that evaporates slowly can pile up past a layer. A metal complex's saddle is raised as its reactants are, and any other by the mean of its two sides. There are no hydrogen bonds between unlike species, so NH3 and H2O are hindered too much. In 5678 of our rev-vdW-DF2 calculations of a fragment or a saddle in a layer of another, made after this rule was chosen, the mean rise was 0.52 eV, and 0.80 eV by this rule, whose mean error was 0.50 eV (77% of the rises' mean size). 40% of those layers were of O, CO, Cl or F, and 75% on pure metals. A full layer can jam, since a step's products need their whole size in it, which can give a false lack of growth. Growth can be very sensitive to those sizes: making one residue 7% smaller cut one cycle's a hundredfold, and giving fragments that differ only in H their own sizes, in place of one, moved some onsets by over 200 K, in several functionals alike. The model also assumes that H crowds only H, that bare metal atoms crowd only each other, that a co-reactant's own O, N, halogen, Si, B, Al or Zn species crowd only each other (but for O beside a halide or oxide precursor), and that all the rest crowd each other. In DFT's layers those groups do crowd each other. The assumption stands in for a real layer's defects and for reactions on top of it, so the groups' amounts can add up to more than a real face holds. One further run has a single group. Where a layer was calculated in two cells, and its lone fragment binds more strongly in the wider one than in the narrower, that gain is left out, as is any smaller repulsion."}, "checks_against_measurements": ["This model missed our pass mark against published processes (70% of each outcome right, and temperatures within 50 K, better than guessing their median and 75% in order). So did an earlier version, whose cases guided its changes. It ran at its own doses, on flat faces, and is fitted to no case, but wasn't built blind to any. Growth counted, self-limited or not, at any temperature that the paper tried, unless one foreign solid stayed favoured. The figures are rev-vdW-DF2's. Its new cases are too few for a pass. Of 6 processes that grew the metal, it grew it in 3, but all of those are just old cases with one more dose. In 6 that grew an oxide or a nitride, it grew no metal, but nothing else either. For 7 precursors, its temperatures of decomposition were a mean 219 K from the published ones (42% of the absolute temperature; +162 K with its sign), or 120 K (23%; +40 K) if their carbon can become graphite, against 85 K for guessing their median. Many of the published ones are only upper bounds, and one is disputed. On the old cases, which are no test of the changes, it grew the metal in 19 of the 24 that did (RPBE in 4, and rev-vdW-DF2 in 2 if every adsorbate crowds every other), and wrongly in 3 of the 11 that didn't. It was off by 78 K (16%; +58 K) in 18 lowest reported temperatures of growth, against 47 K for guessing, and by 267 K (50%; +255 K) in 8 of decomposition, or 126 K (24%; +37 K) with graphite, against 86 K. Temperatures outside 50 to 650 °C count as those ends, and without graphite 9 of the 15 precursors didn't decompose below 650 °C. Most of the processes that grew the metal burn the ligands of Ru, Rh or Ir, and none confirms the model's growth from a chloride, or of a silicide or an aluminide.", "The model also missed our pass mark on published processes for Co, Cu, Ni, Pt, W and four nitrides, with no silicide or aluminide among them. They were listed beforehand, but the model was then changed after runs on closely related cycles, and a few weren't calculated. In rev-vdW-DF2 it grew the metal in 13 of 15 that did (7 if every adsorbate crowds every other, and 4 in RPBE), though two of those were only a Cu precursor's own decomposition. The count stayed at 13 until more of nitrogen's steps were added, which made it 14, but that came after these results had been seen, so the gain is no test. It grew the metal in just 2 of 12 more that had been set aside as poorer tests. It grew a conducting nitride in 2 of 10 that did, and only from 450 °C. Of 28 that gave an oxide, another nitride or nothing, it wrongly grew the conductor in 11 (4 with that crowding), and nothing in 14. With O₂ or O₃ as the only co-reactant, all 12 processes of Co, Cu, Ni and W really gave oxides, but it gave the metal in 7. It was off by a mean 122 K (23% of the absolute temperature; +89 K with its sign) in 11 lowest reported temperatures of growth, most of all on the nitrides, against 79 K for guessing their median. In 11 temperatures of decomposition, many only bounds and none on Cu or Ni, it was off by 264 K (51%; +264 K), or 135 K (26%; +84 K) with graphite, against 66 K. Those figures count as 650 °C the 2 that didn't grow below that, and the 7 that didn't decompose (1 with graphite).", "Against the tabulated enthalpies of 26 whole reactions of 12 precursors (halides, carbonyls and RuO₄), for each molecule of precursor, the mean absolute error was 1.57 eV (47% of the mean size) in rev-vdW-DF2, 1.59 (47%) in r²SCAN+rVV10, 1.94 (57%) in optB88-vdW and 1.76 (52%) in RPBE. Every one was too far uphill in every method, so the methods' spread doesn't show this error. VASP repeated three of them in all but RPBE, and was a further 0.05 to 0.36 eV uphill (2% to 13% of the error). In rev-vdW-DF2, 93 differences between them of over 0.3 eV (5.1 on average) were 15% off, and 95% had the right sign. So rev-vdW-DF2 missed our pass mark (0.5 eV and 15%). For 3 that burn two precursors' ligands, the mean absolute error was 5.53 eV (8.9% of the mean size) in rev-vdW-DF2, 4.46 (7.1%) in r²SCAN+rVV10, 5.67 (9.1%) in optB88-vdW and 4.88 (7.8%) in RPBE. So rev-vdW-DF2 missed our pass mark (the same).", "Against 15 barriers of small molecules on Ru, Rh, Ir and NiAl, derived from measurements (three are those of functionals that match molecular beams, one of them RPBE), the mean absolute error was 0.41 eV (46% of the mean size) in rev-vdW-DF2, 0.50 (55%) in r²SCAN+rVV10, 0.35 (39%) in optB88-vdW and 0.16 (18%) in RPBE. On average rev-vdW-DF2 put the 7 from the gas 0.56 eV (77%) too low, the 5 splittings on the surface 0.29 eV (31%) too low and the 3 recombinations 0.28 eV (22%) too high. In rev-vdW-DF2, 29 differences between them of over 0.2 eV (0.87 on average) were 58% off, and 86% had the right sign. So rev-vdW-DF2 missed our pass mark (0.2 eV and 25%, with differences under 50% off and 85% right in sign). RPBE met it. Trends between faces are barely tested. No measured case had a halogen, a precursor or a large ligand, or was on Mo or a silicide.", "Against 9 binding energies of H, O and small molecules on Ru, Rh and Ir, derived from measurements, the mean absolute error was 0.33 eV (29% of the mean size) in rev-vdW-DF2, 0.49 (43%) in r²SCAN+rVV10, 0.33 (29%) in optB88-vdW and 0.29 (25%) in RPBE. In rev-vdW-DF2, all of them were too strong. RPBE's error is mostly that of NH₃ and two alkanes, which it binds too weakly or not at all. In rev-vdW-DF2, 7 differences between them of over 0.2 eV (0.61 on average) were 25% off, and 100% had the right sign. So rev-vdW-DF2 missed our pass mark (0.2 eV and 25%, with differences under 50% off and 85% right in sign). Trends between faces are barely tested. No measured case had a halogen, a precursor or a large ligand, or was on Mo or a compound."], "this_network": {"fragments": 114, "steps": {"with a saddle": 153, "with no saddle on their lowest proposed path": 1, "with an estimated top": 3}, "layers": 18}, "how_steps_are_given": "Each functional's list is the reaction energy and the barrier (electronic, in eV), and log10 of the rate constant per second at 200, 300 and 400 °C. All are for the bare face, and count from reactants that lie apart, so crowding changes them. A rate is the constant times each reactant's coverage, and a landing's is for one site at its dose's pressure. The bonds and the prefactor are rev-vdW-DF2's, and the prefactor goes with the electronic barrier at 300 °C. The lists of fastest steps rank only scissions, chosen transfers and desorption, and not additions or most other reverse steps, which may be faster.", "cycle": {"simulation": "rev-vdW-DF2's at 475 °C", "outcome": "self-limited growth", "its last cycle's balance for each Rh atom, to two figures, without traces but with side reactions, which an endless supply of gas can make huge": "Rh(acac)(cod)(g) + 10000 NH3(g) → Rh(s) + 11 HCN(g) + 2 CO(g) + 16000 H2(g) + 5200 N2(g)", "route": "One closed route along that cycle's net flows, for one unit of Rh. Others run beside it, so its net reaction needn't be the balance.", "net": {"reaction": "Rh(acac)(cod)(g) + 11 NH3(g) → Rh(s) + 11 HCN(g) + 2 CO(g) + 41/2 H2(g)", "electronic energy, and free energy at 200, 300 and 400 °C with each gas at 1 bar, in eV": {"rev-vdW-DF2": [27.28, 8.31, 5.37, 2.38], "r²SCAN+rVV10": [30.43, 11.46, 8.52, 5.53], "optB88-vdW": [26.0, 7.03, 4.09, 1.1], "RPBE": [24.98, 6.01, 3.07, 0.09]}, "agreement": "The functionals agree on the sign at 300 °C, where they differ by up to 5.45 eV, or 104% of its mean size.", "by_other_methods": {"about": "Enthalpy at 298 K, partly from measurement. The gases and the solid's free atoms are in each method, in Gaussians, with rev-vdW-DF2's vibrations. The atoms condense by their elements' measured enthalpies of sublimation (CRC Handbook, 2000), and a compound forms from its elements in rev-vdW-DF2. It has no spin–orbit coupling, whose lowering of a heavy atom would put deposition further downhill. No rate or simulation uses it. Against the tabulated enthalpies of 12 reductions of gaseous halides and oxides by H₂, the mean absolute error was 0.46 eV (20% of the mean size) in ωB97M-V, 0.55 (23%) in ωB97M(2) and 0.35 (15%) in CCSD(T). So ωB97M-V missed our pass mark (0.5 eV and 15%). On the 26 reactions by which the slabs' methods were checked, the mean absolute error was 0.72 eV (21% of the mean size) in ωB97M-V, 0.85 (25%) in ωB97M(2) and 0.32 (9.4%) in CCSD(T). On the 3 that burn ligands, the mean absolute error was 1.68 eV (2.7% of the mean size) in ωB97M-V, 1.68 (2.7%) in ωB97M(2) and 0.32 (2.1%) in CCSD(T) (on the 1 that gave a value). No scored case had Rh or Ir.", "enthalpy_at_25_°C_eV": {"CCSD(T)": 20.74, "ωB97M-V": 22.14, "ωB97M(2)": 21.62}}}, "doses": [{"dose": "Rh(acac)(cod)", "sum": "Rh(acac)(cod)(g) → Rh(s) + 2 CO(g) + 19/2 H2(g) + 11 C*", "steps": [{"step": "Rh(acac)(cod)(g) → Rh(acac)(cod)*", "rev-vdW-DF2": [-3.26, 0.0, 3.7, 3.6, 3.6], "r²SCAN+rVV10": [-4.0, 0.0, 3.7, 3.6, 3.6], "optB88-vdW": [-3.23, 0.0, 3.7, 3.6, 3.6], "RPBE": [0.02, 0.02, -2.8, -2.8, -2.7]}, {"step": "Rh(acac)(cod)* → Rh(cyclo[CCH2CH2CHCHCH2CH2CH])(acac)* + H*", "rev-vdW-DF2": [-0.65, 0.1, 12.7, 12.8, 12.8], "r²SCAN+rVV10": [-0.77, 0.08, 13.0, 12.9, 12.9], "optB88-vdW": [-0.56, 0.17, 12.0, 12.2, 12.3], "RPBE": [-0.36, 0.21, 11.6, 11.8, 11.9], "bonds_at_the_saddle": "C–H 1.44 Å", "log10_prefactor": 13.6}, {"step": "Rh(cyclo[CCH2CH2CHCHCH2CH2CH])(acac)* → Rh(acac)* + cyclo[CCH2CH2CHCHCH2CH2CH]*", "note": "Its top is the highest of several saddles.", "rev-vdW-DF2": [0.29, 1.46, -0.7, 1.9, 3.7], "r²SCAN+rVV10": [0.21, 1.45, -0.7, 1.9, 3.7], "optB88-vdW": [0.37, 1.45, -0.6, 1.9, 3.7], "RPBE": [0.43, 1.62, -2.4, 0.4, 2.5], "bonds_at_the_saddle": "Rh–C 2.47 Å", "log10_prefactor": 14.7}, {"step": "cyclo[CCH2CH2CHCHCH2CH2CH]* → cyclo[CCH2CH2CHCHCH2CHCH]* + H*", "rev-vdW-DF2": [-0.59, 0.08, 12.9, 12.9, 12.9], "r²SCAN+rVV10": [-0.67, 0.03, 13.0, 13.1, 13.1], "optB88-vdW": [-0.52, 0.16, 12.0, 12.2, 12.3], "RPBE": [-0.45, 0.19, 11.7, 11.9, 12.0], "bonds_at_the_saddle": "C–H 1.37 Å", "log10_prefactor": 13.6}, {"step": "cyclo[CCH2CH2CHCHCH2CHCH]* → cyclo[CCH2CH2CHCCH2CHCH]* + H*", "rev-vdW-DF2": [-0.23, 0.29, 11.1, 11.5, 11.7], "r²SCAN+rVV10": [-0.29, 0.28, 11.2, 11.5, 11.8], "optB88-vdW": [-0.19, 0.34, 10.6, 11.0, 11.4], "RPBE": [-0.14, 0.37, 10.3, 10.8, 11.2], "bonds_at_the_saddle": "C–H 1.59 Å", "log10_prefactor": 14.0}, {"step": "cyclo[CCH2CH2CHCCH2CHCH]* → cyclo[CCH2CHCHCCH2CHCH]* + H*", "rev-vdW-DF2": [-0.2, 0.37, 10.1, 10.6, 10.9], "r²SCAN+rVV10": [-0.26, 0.35, 10.3, 10.7, 11.0], "optB88-vdW": [-0.15, 0.45, 9.3, 9.9, 10.3], "RPBE": [0.0, 0.55, 8.2, 9.0, 9.5], "bonds_at_the_saddle": "C–H 1.39 Å", "log10_prefactor": 13.8}, {"step": "cyclo[CCH2CHCHCCH2CHCH]* → cyclo[CCH2CHCHCCHCHCH]* + H*", "rev-vdW-DF2": [-0.11, 0.54, 8.7, 9.5, 10.0], "r²SCAN+rVV10": [-0.18, 0.53, 8.9, 9.6, 10.1], "optB88-vdW": [-0.05, 0.62, 7.8, 8.7, 9.4], "RPBE": [-0.03, 0.63, 7.8, 8.7, 9.4], "bonds_at_the_saddle": "C–H 1.57 Å", "log10_prefactor": 14.2}, {"step": "Rh(acac)* → Rh(CH3C(O)CHC(CH2)O)* + H*", "rev-vdW-DF2": [-0.39, 0.3, 10.7, 11.1, 11.4], "r²SCAN+rVV10": [-0.46, 0.26, 11.1, 11.5, 11.7], "optB88-vdW": [-0.33, 0.32, 10.5, 10.9, 11.2], "RPBE": [-0.24, 0.34, 10.3, 10.8, 11.1], "bonds_at_the_saddle": "C–H 1.40 Å", "log10_prefactor": 13.7}, {"step": "Rh(CH3C(O)CHC(CH2)O)* → Rh* + CH3C(O)CHC(CH2)O*", "rev-vdW-DF2": [0.05, 2.2, 4.0, 5.3], "r²SCAN+rVV10": [-0.01, 0.92, 3.0, 4.7, 5.8], "optB88-vdW": [0.04, 0.96, 2.4, 4.2, 5.5], "RPBE": [0.17, 1.09, 1.2, 3.2, 4.6], "bonds_at_the_saddle": "Rh–C 3.07 Å", "log10_prefactor": 12.7}, {"step": "cyclo[CCH2CHCHCCHCHCH]* → cyclo[CCHCHCHCCHCHCH]* + H*", "rev-vdW-DF2": [-0.14, 0.51, 9.0, 9.7, 10.2], "r²SCAN+rVV10": [-0.2, 0.5, 9.1, 9.8, 10.3], "optB88-vdW": [-0.08, 0.59, 8.1, 9.0, 9.6], "RPBE": [-0.05, 0.6, 8.0, 8.9, 9.5], "bonds_at_the_saddle": "C–H 1.55 Å", "log10_prefactor": 14.2}, {"step": "cyclo[CCHCHCHCCHCHCH]* → CHCHCCHCHCHCCH*", "rev-vdW-DF2": [-1.27, 0.71, 6.2, 7.5, 8.4], "r²SCAN+rVV10": [-1.43, 0.74, 5.9, 7.2, 8.1], "optB88-vdW": [-1.28, 0.74, 5.9, 7.2, 8.2], "RPBE": [-1.23, 0.77, 5.6, 7.0, 7.9], "bonds_at_the_saddle": "C–C 1.92 Å", "log10_prefactor": 13.8}, {"step": "CH3C(O)CHC(CH2)O* → CH2C(O)CHC(CH2)O* + H*", "rev-vdW-DF2": [-0.44, 0.26, 11.3, 11.6, 11.8], "r²SCAN+rVV10": [-0.57, 0.2, 12.0, 12.2, 12.3], "optB88-vdW": [-0.39, 0.34, 10.5, 10.9, 11.2], "RPBE": [-0.29, 0.38, 10.1, 10.6, 10.9], "bonds_at_the_saddle": "C–H 1.41 Å", "log10_prefactor": 13.9}, {"step": "CH2C(O)CHC(CH2)O* → CH2C(O)CHC(CH)O* + H*", "rev-vdW-DF2": [0.24, 0.77, 6.3, 7.6, 8.4], "r²SCAN+rVV10": [0.24, 0.81, 6.0, 7.2, 8.1], "optB88-vdW": [0.32, 0.86, 5.4, 6.8, 7.8], "RPBE": [0.25, 0.78, 6.3, 7.5, 8.4], "bonds_at_the_saddle": "C–H 1.61 Å", "log10_prefactor": 14.3}, {"step": "CHCHCCHCHCHCCH* → CHCHCCHCHCHCC* + H*", "rev-vdW-DF2": [0.21, 0.85, 5.4, 6.8, 7.8], "r²SCAN+rVV10": [0.11, 0.8, 5.8, 7.1, 8.1], "optB88-vdW": [0.27, 0.91, 4.7, 6.2, 7.3], "RPBE": [0.27, 0.9, 4.8, 6.3, 7.4], "bonds_at_the_saddle": "C–H 1.58 Å", "log10_prefactor": 14.2}, {"step": "CH2C(O)CHC(CH)O* → CH2C(O)CHC(C)O* + H*", "rev-vdW-DF2": [-0.04, 0.64, 8.2, 9.2, 9.9], "r²SCAN+rVV10": [-0.04, 0.69, 7.6, 8.7, 9.5], "optB88-vdW": [0.03, 0.71, 7.4, 8.6, 9.4], "RPBE": [-0.2, 0.48, 9.8, 10.6, 11.1], "bonds_at_the_saddle": "C–H 1.42 Å", "log10_prefactor": 14.8}, {"step": "CHCHCCHCHCHCC* → CHCCHCHCHCC* + CH*", "rev-vdW-DF2": [-0.53, 1.17, 2.0, 4.1, 5.5], "r²SCAN+rVV10": [-0.61, 1.2, 1.7, 3.8, 5.3], "optB88-vdW": [-0.42, 1.3, 0.6, 2.9, 4.5], "RPBE": [-0.49, 1.23, 1.3, 3.5, 5.0], "bonds_at_the_saddle": "C–C 1.65 Å", "log10_prefactor": 14.3}, {"step": "CH2C(O)CHC(C)O* → CH2C(O)CHCO* + C*", "rev-vdW-DF2": [-1.03, 0.89, 4.2, 5.8, 6.9], "r²SCAN+rVV10": [-1.3, 0.89, 4.2, 5.8, 6.9], "optB88-vdW": [-0.93, 0.95, 3.6, 5.3, 6.5], "RPBE": [-0.67, 1.0, 3.0, 4.8, 6.1], "bonds_at_the_saddle": "C–C 1.82 Å", "log10_prefactor": 13.6}, {"step": "CHCCHCHCHCC* → CCCHCHCHCC* + H*", "rev-vdW-DF2": [0.28, 0.92, 4.7, 6.2, 7.3], "r²SCAN+rVV10": [0.18, 0.88, 5.1, 6.5, 7.6], "optB88-vdW": [0.33, 0.98, 4.1, 5.7, 6.8], "RPBE": [0.34, 0.98, 4.1, 5.7, 6.9], "bonds_at_the_saddle": "C–H 1.58 Å", "log10_prefactor": 14.3}, {"step": "CCCHCHCHCC* → CCHCHCHCC* + C*", "rev-vdW-DF2": [-0.51, 1.48, -1.5, 1.2, 3.1], "r²SCAN+rVV10": [-0.55, 1.61, -2.9, 0.0, 2.1], "optB88-vdW": [-0.46, 1.43, -1.0, 1.6, 3.5], "RPBE": [-0.69, 1.08, 2.7, 4.7, 6.1], "bonds_at_the_saddle": "C–C 1.91 Å", "log10_prefactor": 14.2}, {"step": "CH2C(O)CHCO* → CHC(O)CHCO* + H*", "rev-vdW-DF2": [0.38, 0.96, 4.5, 6.1, 7.2], "r²SCAN+rVV10": [0.39, 1.02, 3.9, 5.6, 6.7], "optB88-vdW": [0.45, 1.05, 3.6, 5.3, 6.5], "RPBE": [0.35, 0.94, 4.8, 6.3, 7.3], "bonds_at_the_saddle": "C–H 1.59 Å", "log10_prefactor": 14.5}, {"step": "CHC(O)CHCO* → CC(O)CHCO* + H*", "rev-vdW-DF2": [0.04, 0.68, 7.7, 8.8, 9.6], "r²SCAN+rVV10": [0.02, 0.72, 7.3, 8.5, 9.3], "optB88-vdW": [0.1, 0.74, 7.0, 8.3, 9.1], "RPBE": [-0.12, 0.53, 9.3, 10.1, 10.7], "bonds_at_the_saddle": "C–H 1.46 Å", "log10_prefactor": 14.8}, {"step": "CC(O)CHCO* → OCCHCO* + C*", "rev-vdW-DF2": [-0.56, 0.8, 5.5, 7.0, 8.0], "r²SCAN+rVV10": [-0.67, 0.82, 5.3, 6.8, 7.9], "optB88-vdW": [-0.52, 0.84, 5.2, 6.7, 7.8], "RPBE": [-0.46, 0.9, 4.5, 6.1, 7.3], "bonds_at_the_saddle": "C–C 2.14 Å", "log10_prefactor": 14.0}, {"step": "CCHCHCHCC* → CCCHCHCC* + H*", "rev-vdW-DF2": [-0.16, 0.51, 8.7, 9.4, 9.9], "r²SCAN+rVV10": [-0.34, 0.38, 10.0, 10.5, 10.9], "optB88-vdW": [-0.03, 0.66, 7.1, 8.1, 8.8], "RPBE": [0.14, 0.81, 5.5, 6.7, 7.6], "bonds_at_the_saddle": "C–H 1.55 Å", "log10_prefactor": 13.9}, {"step": "CCCHCHCC* → CCHCHCC* + C*", "rev-vdW-DF2": [-0.12, 1.32, 0.1, 2.5, 4.2], "r²SCAN+rVV10": [-0.11, 1.41, -0.8, 1.7, 3.5], "optB88-vdW": [-0.09, 1.33, 0.0, 2.4, 4.1], "RPBE": [-0.21, 1.23, 1.1, 3.3, 4.9], "bonds_at_the_saddle": "C–C 1.92 Å", "log10_prefactor": 14.1}, {"step": "CCHCHCC* → CCHCHC* + C*", "rev-vdW-DF2": [-1.08, 0.86, 3.5, 5.0, 6.1], "r²SCAN+rVV10": [-1.31, 0.79, 4.2, 5.6, 6.6], "optB88-vdW": [-0.9, 2.1, 3.8, 5.1], "RPBE": [-0.89, 2.1, 3.9, 5.1], "bonds_at_the_saddle": "C–C 1.81 Å", "log10_prefactor": 12.5}, {"step": "OCCHCO* → CHCO* + CO*", "rev-vdW-DF2": [-0.97, 0.23, 11.4, 11.8, 12.1], "r²SCAN+rVV10": [-0.96, 0.31, 10.6, 11.2, 11.5], "optB88-vdW": [-0.96, 0.26, 11.1, 11.6, 11.9], "RPBE": [-1.18, 0.07, 13.0, 13.1, 13.1], "bonds_at_the_saddle": "C–C 1.78 Å", "log10_prefactor": 13.9}, {"step": "CCHCHC* → CHCHC* + C*", "rev-vdW-DF2": [0.09, 1.32, -0.6, 1.8, 3.5], "r²SCAN+rVV10": [-0.02, 1.3, -0.4, 1.9, 3.6], "optB88-vdW": [0.11, 1.35, -0.9, 1.6, 3.3], "RPBE": [0.13, 1.38, -1.2, 1.3, 3.0], "bonds_at_the_saddle": "C–C 1.78 Å", "log10_prefactor": 13.4}, {"step": "CHCHC* → C2H2* + C*", "rev-vdW-DF2": [-1.18, 0.28, 10.6, 11.0, 11.3], "r²SCAN+rVV10": [-1.29, 0.26, 10.9, 11.2, 11.5], "optB88-vdW": [-1.09, 0.41, 9.1, 9.8, 10.3], "RPBE": [-1.07, 0.4, 9.3, 10.0, 10.4], "bonds_at_the_saddle": "C–C 1.74 Å", "log10_prefactor": 13.5}, {"step": "CHCO* → CO* + CH*", "rev-vdW-DF2": [-1.21, 0.3, 10.0, 10.5, 10.9], "r²SCAN+rVV10": [-1.34, 0.27, 10.3, 10.7, 11.1], "optB88-vdW": [-1.17, 0.36, 9.4, 10.0, 10.4], "RPBE": [-1.23, 0.3, 10.0, 10.5, 10.8], "bonds_at_the_saddle": "C–C 1.59 Å", "log10_prefactor": 13.1}, {"step": "C2H2* → CHC* + H*", "rev-vdW-DF2": [0.09, 0.79, 6.3, 7.5, 8.4], "r²SCAN+rVV10": [-0.01, 0.75, 6.7, 7.9, 8.7], "optB88-vdW": [0.17, 0.86, 5.4, 6.9, 7.9], "RPBE": [0.16, 0.84, 5.7, 7.1, 8.1], "bonds_at_the_saddle": "C–H 1.54 Å", "log10_prefactor": 14.5}, {"step": "CHC* → C2* + H*", "rev-vdW-DF2": [0.84, 1.5, -1.5, 1.1, 2.9], "r²SCAN+rVV10": [0.73, 1.49, -1.4, 1.2, 3.0], "optB88-vdW": [0.82, 1.49, -1.4, 1.1, 3.0], "RPBE": [0.9, 1.55, -2.1, 0.6, 2.5], "bonds_at_the_saddle": "C–H 1.63 Å", "log10_prefactor": 14.3}, {"step": "C2* → 2 C*", "rev-vdW-DF2": [-1.88, 0.79, 4.3, 5.7, 6.7], "r²SCAN+rVV10": [-2.01, 0.79, 4.3, 5.7, 6.7], "optB88-vdW": [-1.68, 0.91, 3.0, 4.6, 5.8], "RPBE": [-1.75, 0.85, 3.7, 5.2, 6.3], "bonds_at_the_saddle": "C–C 1.80 Å", "log10_prefactor": 12.7}, {"step": "CO* → CO(g)", "times": "2", "rev-vdW-DF2": [2.12, 2.12, -6.1, -2.3, 0.3], "r²SCAN+rVV10": [2.33, 2.33, -8.4, -4.2, -1.3], "optB88-vdW": [2.06, 2.06, -5.5, -1.8, 0.7], "RPBE": [1.66, 1.66, -1.3, 1.7, 3.7], "log10_prefactor": 16.3}, {"step": "CH* → C* + H*", "times": "2", "rev-vdW-DF2": [-0.2, 0.64, 7.6, 8.6, 9.3], "r²SCAN+rVV10": [-0.31, 0.61, 8.0, 9.0, 9.6], "optB88-vdW": [-0.14, 0.74, 6.7, 7.8, 8.7], "RPBE": [-0.11, 0.73, 6.7, 7.9, 8.7], "bonds_at_the_saddle": "C–H 1.39 Å", "log10_prefactor": 14.3}, {"step": "2 H* → H2*, with no saddle by assumption", "times": "19/2", "note": "Many starts of H2* fell apart as they relaxed on the learned potential PET-MAD, so the simulation lets it split and rejoin with no saddle, beside any path that has one. DFT didn't test that.", "reaction_energy_eV": {"r²SCAN+rVV10": 1.2, "optB88-vdW": 0.89, "RPBE": 0.8}}, {"step": "H2* → H2(g)", "times": "19/2", "rev-vdW-DF2": [0.05, 0.05, 11.3, 11.2, 11.2], "r²SCAN+rVV10": [0.08, 0.08, 11.0, 11.0, 11.0], "optB88-vdW": [0.07, 0.07, 11.1, 11.1, 11.1], "RPBE": [-0.05, 0.0, 12.4, 12.1, 11.9], "log10_prefactor": 11.7}, {"step": "Rh* → Rh(s)", "reaction_energy_eV": {"rev-vdW-DF2": -0.83, "r²SCAN+rVV10": -0.84, "optB88-vdW": -0.76, "RPBE": -0.67}}]}, {"dose": "NH3", "sum": "11 NH3(g) + 11 C* → 11 HCN(g) + 11 H2(g)", "steps": [{"step": "NH3(g) → NH3*", "times": "11", "rev-vdW-DF2": [-1.17, 0.0, 5.3, 5.2, 5.2], "r²SCAN+rVV10": [-1.29, 0.0, 5.3, 5.2, 5.2], "optB88-vdW": [0.0, 5.3, 5.2, 5.2], "RPBE": [-0.64, 0.0, 5.3, 5.2, 5.2]}, {"step": "NH3* → NH2* + H*", "times": "11", "rev-vdW-DF2": [-0.17, 0.98, 3.0, 4.5, 5.6], "r²SCAN+rVV10": [-0.27, 0.96, 3.2, 4.7, 5.8], "optB88-vdW": [-0.14, 1.03, 2.4, 4.1, 5.2], "RPBE": [0.01, 1.15, 1.2, 3.0, 4.3], "bonds_at_the_saddle": "N–H 1.43 Å", "log10_prefactor": 13.1}, {"step": "NH2* → NH* + H*", "times": "11", "rev-vdW-DF2": [-0.17, 1.12, 3.4, 5.1, 6.4], "r²SCAN+rVV10": [-0.25, 1.15, 3.1, 4.9, 6.1], "optB88-vdW": [-0.1, 1.18, 2.8, 4.6, 5.9], "RPBE": [-0.01, 1.22, 2.3, 4.2, 5.6], "bonds_at_the_saddle": "N–H 1.56 Å", "log10_prefactor": 15.0}, {"step": "NH* → H* + N*", "times": "11", "rev-vdW-DF2": [0.2, 1.38, 0.4, 2.7, 4.3], "r²SCAN+rVV10": [0.18, 1.46, -0.4, 2.0, 3.8], "optB88-vdW": [0.23, 1.43, -0.1, 2.3, 4.0], "RPBE": [0.2, 1.39, 0.3, 2.6, 4.3], "bonds_at_the_saddle": "N–H 1.49 Å", "log10_prefactor": 14.9}, {"step": "C* + N* → CN*", "times": "11", "rev-vdW-DF2": [0.56, 2.21, -10.8, -6.7, -3.8], "r²SCAN+rVV10": [0.61, 2.33, -12.1, -7.8, -4.7], "optB88-vdW": [0.42, 2.18, -10.5, -6.5, -3.6], "RPBE": [0.42, 2.14, -10.1, -6.1, -3.3], "bonds_at_the_saddle": "C–N 1.87 Å", "log10_prefactor": 12.7}, {"step": "CN* + H* → HCN*", "times": "11", "rev-vdW-DF2": [0.09, 0.72, 5.1, 6.4, 7.4], "r²SCAN+rVV10": [0.23, 0.79, 4.3, 5.8, 6.9], "optB88-vdW": [0.06, 0.73, 4.9, 6.3, 7.3], "RPBE": [0.06, 0.72, 5.1, 6.4, 7.4], "bonds_at_the_saddle": "C–H 1.50 Å", "log10_prefactor": 12.7}, {"step": "HCN* → HCN(g)", "times": "11", "rev-vdW-DF2": [2.2, 2.2, -6.0, -2.0, 0.8], "r²SCAN+rVV10": [2.47, 2.47, -8.9, -4.4, -1.2], "optB88-vdW": [2.07, 2.07, -4.7, -0.9, 1.7], "RPBE": [1.39, 1.39, 2.6, 5.1, 6.8], "log10_prefactor": 17.3}, {"step": "2 H* → H2*, with no saddle by assumption", "times": "11", "values": "as above"}, {"step": "H2* → H2(g)", "times": "11", "values": "as above"}]}]}, "competing_reactions": {"fastest_steps_of_each_reactant_and_ligand": {"Rh(acac)(cod)*": [{"step": "Rh(acac)(cod)* → Rh(cyclo[CCH2CH2CHCHCH2CH2CH])(acac)* + H*", "values": "as above"}, {"step": "Rh(acac)(cod)* → Rh(cyclo[CH2CH2CHCHCH2CHCHCH])(acac)* + H*", "rev-vdW-DF2": [-0.25, 0.5, 8.8, 9.5, 10.0], "r²SCAN+rVV10": [-0.38, 0.47, 9.1, 9.7, 10.2], "optB88-vdW": [-0.12, 0.6, 7.7, 8.6, 9.2], "RPBE": [0.14, 0.79, 5.8, 7.0, 7.9], "bonds_at_the_saddle": "C–H 1.50 Å", "log10_prefactor": 13.9}, {"step": "Rh(acac)(cod)* → Rh(CH3C(O)CHC(CH2)O)(cod)* + H*", "rev-vdW-DF2": [-0.3, 0.57, 8.0, 8.7, 9.3], "r²SCAN+rVV10": [-0.35, 0.49, 8.8, 9.4, 9.9], "optB88-vdW": [-0.28, 0.64, 7.2, 8.1, 8.7], "RPBE": [-0.33, 0.88, 4.7, 6.0, 7.0], "bonds_at_the_saddle": "C–H 1.48 Å", "log10_prefactor": 13.7}, {"step": "Rh(acac)(cod)* → Rh(acac)(cod)(g)", "rev-vdW-DF2": [3.26, 3.26, -15.6, -9.4, -5.1], "r²SCAN+rVV10": [4.0, 4.0, -23.5, -15.9, -10.7], "optB88-vdW": [3.23, 3.23, -15.3, -9.2, -4.9], "RPBE": [-0.02, 0.0, 13.0, 13.1, 13.1], "log10_prefactor": 19.3}], "NH3*": [{"step": "NH3* + O* → NH2* + OH*", "rev-vdW-DF2": [-0.2, 0.51, 6.6, 7.4, 7.9], "r²SCAN+rVV10": [-0.25, 0.55, 6.3, 7.1, 7.7], "optB88-vdW": [-0.2, 0.51, 6.7, 7.4, 7.9], "RPBE": [-0.16, 0.5, 6.7, 7.5, 8.0], "bonds_at_the_saddle": "N–H 1.54 Å, H–O 1.07 Å", "log10_prefactor": 11.9}, {"step": "NH3* → NH3(g)", "rev-vdW-DF2": [1.17, 1.17, 3.5, 5.5, 6.8], "r²SCAN+rVV10": [1.29, 1.29, 2.2, 4.3, 5.8], "optB88-vdW": [3.6, 5.5, 6.8], "RPBE": [0.64, 0.64, 9.1, 10.1, 10.7], "log10_prefactor": 15.7}, {"step": "acac* + NH3* → Hacac* + NH2*", "rev-vdW-DF2": [-0.2, 0.72, 4.0, 5.2, 6.1], "r²SCAN+rVV10": [-0.24, 0.73, 4.0, 5.2, 6.1], "optB88-vdW": [-0.16, 0.74, 3.9, 5.1, 6.0], "RPBE": [0.02, 0.89, 2.3, 3.8, 4.9], "bonds_at_the_saddle": "N–H 1.74 Å, O–H 1.03 Å", "log10_prefactor": 11.6}, {"step": "NH3* → NH2* + H*", "values": "as above"}], "acac*": [{"step": "acac* → CH3C(O)CHC(CH2)O* + H*", "rev-vdW-DF2": [-0.43, 0.29, 10.1, 10.4, 10.6], "r²SCAN+rVV10": [-0.61, 0.18, 11.2, 11.3, 11.4], "optB88-vdW": [-0.36, 0.39, 9.0, 9.5, 9.8], "RPBE": [-0.03, 0.65, 6.2, 7.2, 7.9], "bonds_at_the_saddle": "C–H 1.43 Å", "log10_prefactor": 12.9}, {"step": "acac* + NH3* → Hacac* + NH2*", "values": "as above"}], "cod*": [{"step": "cod* → cyclo[CH2CH2CHCHCH2CHCHCH]* + H*", "rev-vdW-DF2": [-0.54, 0.13, 12.2, 12.3, 12.3], "r²SCAN+rVV10": [-0.64, 0.08, 12.7, 12.7, 12.7], "optB88-vdW": [-0.49, 0.21, 11.4, 11.6, 11.8], "RPBE": [-0.41, 0.23, 11.1, 11.4, 11.6], "bonds_at_the_saddle": "C–H 1.36 Å", "log10_prefactor": 13.4}, {"step": "cod* → cyclo[CCH2CH2CHCHCH2CH2CH]* + H*", "rev-vdW-DF2": [-0.37, 0.37, 10.5, 10.9, 11.1], "r²SCAN+rVV10": [-0.52, 0.25, 11.7, 11.9, 12.0], "optB88-vdW": [-0.24, 0.53, 8.7, 9.4, 9.9], "RPBE": [-0.18, 0.58, 8.2, 9.0, 9.5], "bonds_at_the_saddle": "C–H 1.48 Å", "log10_prefactor": 14.1}, {"step": "cod* → cod(g)", "rev-vdW-DF2": [2.36, 2.36, -7.3, -2.9, 0.2], "r²SCAN+rVV10": [2.82, 2.82, -12.2, -6.9, -3.2], "optB88-vdW": [2.28, 2.28, -6.4, -2.1, 0.9], "RPBE": [0.3, 0.3, 13.0, 13.1, 13.1], "log10_prefactor": 17.9}]}, "the_precursor_alone": {"about": "One dose and purge of the precursor on the clean face at 400 °C, in rev-vdW-DF2's simulation.", "gases_given_off_less_taken_up_per_nm2": {"H2(g)": 8.9, "CO(g)": 2.0, "Rh(acac)(cod)(g)": -1.0}, "left_on_each_nm2": {"C*": 6.4, "CCCHCHCC*": 0.74, "CCHCHCC*": 0.068}, "one_of_its_routes": "Rh(acac)(cod)(g) → Rh(s) + CCCHCHCC* + 2 CO(g) + 17/2 H2(g) + 5 C*", "steps": [{"step": "Rh(acac)(cod)(g) → Rh(acac)(cod)*", "values": "as above"}, {"step": "Rh(acac)(cod)* → Rh(cod)* + acac*", "rev-vdW-DF2": [-0.29, 0.53, 7.5, 8.6, 9.3], "r²SCAN+rVV10": [-0.17, 0.67, 6.0, 7.3, 8.2], "optB88-vdW": [-0.32, 0.43, 8.6, 9.5, 10.1], "RPBE": [-0.85, 0.0, 13.0, 13.1, 13.1], "bonds_at_the_saddle": "Rh–O 3.32 Å", "log10_prefactor": 13.2}, {"step": "Rh(cod)* → Rh(cyclo[CCH2CH2CHCHCH2CH2CH])* + H*", "rev-vdW-DF2": [-0.18, 0.39, 10.0, 10.3, 10.5], "r²SCAN+rVV10": [-0.38, 0.24, 11.6, 11.6, 11.7], "optB88-vdW": [0.01, 0.59, 7.9, 8.6, 9.1], "RPBE": [0.41, 0.97, 3.8, 5.2, 6.2], "bonds_at_the_saddle": "C–H 1.44 Å", "log10_prefactor": 13.7}, {"step": "Rh(cyclo[CCH2CH2CHCHCH2CH2CH])* → Rh* + cyclo[CCH2CH2CHCHCH2CH2CH]*", "rev-vdW-DF2": [0.19, 1.6, 3.7, 5.1], "r²SCAN+rVV10": [0.12, 1.14, 1.8, 3.9, 5.3], "optB88-vdW": [0.19, 1.1, 2.3, 4.3, 5.6], "RPBE": [0.47, 1.44, -1.3, 1.3, 3.1], "bonds_at_the_saddle": "Rh–C 2.63 Å", "log10_prefactor": 13.9}, {"step": "cyclo[CCH2CH2CHCHCH2CH2CH]* → cyclo[CCH2CH2CHCHCH2CHCH]* + H*", "values": "as above"}, {"step": "cyclo[CCH2CH2CHCHCH2CHCH]* → cyclo[CCH2CH2CHCCH2CHCH]* + H*", "values": "as above"}, {"step": "cyclo[CCH2CH2CHCCH2CHCH]* → cyclo[CCH2CHCHCCH2CHCH]* + H*", "values": "as above"}, {"step": "cyclo[CCH2CHCHCCH2CHCH]* → cyclo[CCH2CHCHCCHCHCH]* + H*", "values": "as above"}, {"step": "cyclo[CCH2CHCHCCHCHCH]* → cyclo[CCHCHCHCCHCHCH]* + H*", "values": "as above"}, {"step": "cyclo[CCHCHCHCCHCHCH]* → CHCHCCHCHCHCCH*", "values": "as above"}, {"step": "acac* → CH3C(O)CHC(CH2)O* + H*", "values": "as above"}, {"step": "CH3C(O)CHC(CH2)O* → CH2C(O)CHC(CH2)O* + H*", "values": "as above"}, {"step": "CH2C(O)CHC(CH2)O* → CH2C(O)CHC(CH)O* + H*", "values": "as above"}, {"step": "CHCHCCHCHCHCCH* → CHCHCCHCHCHCC* + H*", "values": "as above"}, {"step": "CH2C(O)CHC(CH)O* → CH2C(O)CHC(C)O* + H*", "values": "as above"}, {"step": "CHCHCCHCHCHCC* → CHCCHCHCHCC* + CH*", "values": "as above"}, {"step": "CH2C(O)CHC(C)O* → CH2C(O)CHCO* + C*", "values": "as above"}, {"step": "CHCCHCHCHCC* → CCCHCHCHCC* + H*", "values": "as above"}, {"step": "CCCHCHCHCC* → CCHCHCHCC* + C*", "values": "as above"}, {"step": "CH2C(O)CHCO* → CHC(O)CHCO* + H*", "values": "as above"}, {"step": "CHC(O)CHCO* → CC(O)CHCO* + H*", "values": "as above"}, {"step": "CC(O)CHCO* → OCCHCO* + C*", "values": "as above"}, {"step": "CCHCHCHCC* → CCCHCHCC* + H*", "values": "as above"}, {"step": "OCCHCO* → CHCO* + CO*", "values": "as above"}, {"step": "CHCO* → CO* + CH*", "values": "as above"}, {"step": "CO* → CO(g)", "times": "2", "values": "as above"}, {"step": "CH* → C* + H*", "times": "2", "values": "as above"}, {"step": "2 H* → H2*, with no saddle by assumption", "times": "17/2", "values": "as above"}, {"step": "H2* → H2(g)", "times": "17/2", "values": "as above"}, {"step": "Rh* → Rh(s)", "values": "as above"}]}, "by_thermodynamics": {"about": "Each reactant's most favourable overall reaction by itself or with the film, whatever its rate, among the calculated solids and this network's gases, by rev-vdW-DF2's free energy at 300 °C.", "Rh(acac)(cod)": {"reaction": "Rh(acac)(cod)(g) → Rh(s) + 29/4 C(s) + CO2(g) + 19/4 CH4(g)", "electronic energy, and free energy at 200, 300 and 400 °C with each gas at 1 bar, in eV": {"rev-vdW-DF2": [-4.42, -7.87, -8.51, -9.13], "r²SCAN+rVV10": [-4.42, -7.87, -8.51, -9.14], "optB88-vdW": [-4.48, -7.93, -8.57, -9.19], "RPBE": [-4.36, -7.81, -8.45, -9.07]}, "agreement": "The functionals agree on the sign at 300 °C, where they differ by up to 0.12 eV, or 1% of its mean size."}, "NH3": {"reaction": "NH3(g) → 3/2 H2(g) + 1/2 N2(g)", "electronic energy, and free energy at 200, 300 and 400 °C with each gas at 1 bar, in eV": {"rev-vdW-DF2": [0.84, -0.01, -0.12, -0.24], "r²SCAN+rVV10": [0.14, 0.03, -0.09], "optB88-vdW": [0.77, -0.08, -0.19, -0.31], "RPBE": [0.8, -0.05, -0.16, -0.28]}}}, "decomposition_in_the_gas": {"method": "Single points in Gaussian bases in our DFT code, on PBE0-D3(BJ) structures, for the single steps that a search with the learned potential OrbMol-v2 found likeliest. Saddles have transition-state theory's rates, and bonds that break without one a ceiling, from rejoining at every collision. The rates are for 10 Pa of the vapour in 100 Pa of N2, and are forward ones alone, so less is lost where the products rejoin. Surfaces, chains and routes of several steps aren't counted, and can be far faster. Against 5 measured rates of silanes' and aluminium alkyls' eliminations at high pressure, the rates were off by a mean factor of 18.1 in ωB97M-V, 19.8 in PBE0-D3(BJ) and 86.0 in r²SCAN-D4. As free-energy barriers, in ωB97M-V, 8 differences between them of over 0.2 eV (0.68 on average) were 29% off, and 100% had the right sign. So ωB97M-V missed our pass mark (tenfold, with differences under 50% off and 85% right in sign). No transition metal's rate was checked, nor the slowing at low pressure. These rates aren't in the simulation.", "Rh(acac)(cod)": {"fastest_at_400_°C": "Rh(acac)(cod) → Rh(CH3)(cod) + CH3C(O)CHCO", "doubts": ["A cyclic diene can pass its hydrogens to the metal and on to another ligand, or lose them as H2, in several steps, which the total lacks."], "log10 of a ceiling on the calculated channels' forward rate per second at 200, 300 and 400 °C": {"ωB97M-V": [-12.1, -6.2, -2.0], "PBE0-D3(BJ)": [-12.2, -6.2, -2.1], "r²SCAN-D4": [-12.0, -6.1, -1.9], "ωB97M(2)": [-13.1, -7.0, -2.7], "CCSD(T)": [-12.6, -6.6, -2.4]}}, "NH3": {"fastest_at_400_°C": "NH3 → NH2 + H", "log10 of a ceiling on the calculated channels' forward rate per second at 200, 300 and 400 °C": {"ωB97M-V": [-38.2, -29.6, -23.6], "PBE0-D3(BJ)": [-36.8, -28.6, -22.7], "r²SCAN-D4": [-36.3, -28.1, -22.3], "ωB97M(2)": [-38.4, -29.8, -23.8], "CCSD(T)": [-37.9, -29.4, -23.5]}}}}, "simulated_growth": {"about": "Simulated every 25 °C. Growth is the metal's atoms a nm² in the last cycle, and counts from 0.15. It's unlimited, as in chemical vapour deposition, if it's over 30 or if a dose of the precursor by itself still deposits over a quarter as much after 200 to 1,900 s of it, on the shared steps, which lack any traps or routes that this cycle's add. That deposit may then still be changing, by tenfold or more. What one reactant deposits otherwise is named at about that share, and etching is a net loss of the metal. Such rates assume an endless supply of gas. Self-limited growth needn't be saturated, since the cycle may clear the residues that stop a reactant by itself. A window is where growth is self-limited, the metal's share of the deposit is within 9 at.% of the film's, the precursor doesn't go on depositing with its residues, and no foreign solid is named. One is named only if it's favoured at the end of every dose (in unlimited growth, of the precursor's), among the elements and the incomplete set of compounds, nearly all binary, that were calculated. The face also has to hold over one atom a nm² of each of its foreign elements, even if only in whole ligands, so a solid may be favoured within a window too. Of several, the one that gains most for each of its atoms is named, though another may be more stable. Where the cycles swing, and no solid passes that test in all of them, one that passes it in over half of them is named. All four functionals put every checked deposition from a halide, a carbonyl or RuO4 too far uphill, by about half of its enthalpy's mean size, so a lack of growth, or etching, may be false even where they agree.", "doubt": "The precursor's carbon has no sink in the model's main runs, so any that stays shuts the face, and limits the growth by assumption. A lack of deposition by the precursor alone, or a window's upper end, is therefore no sign that it's stable. In the other limit, if its carbon can also become graphite with no barrier, which may be too easy, the precursor alone first goes on depositing at 275 °C in rev-vdW-DF2. Only bare C atoms and chains become graphite, so any other fragments can jam the face, and delay that by over 100 K. At 400 °C in optB88-vdW the cycles don't settle, but swing, and their mean is given. Such swings need the model's uniform layer, and may not be real. Near or below the simulated amounts of N*, DFT's layers rebuild the face or react, so their saturation is unsure, and a real face may go on reacting.", "rev-vdW-DF2": {"outcomes": {"50 to 375 °C": "no growth of Rh, with solid C favoured", "400 to 450 °C": "no growth of Rh", "475 to 650 °C": "self-limited growth"}, "°C": [100, 150, 200, 250, 300, 350, 400], "Rh in a cycle": [0, 0, 0, 0, 0, 0, 0.021], "Rh from the precursor alone, with no sink for its carbon": [0, 0, 0, 0, 0, 0, 0], "Rh from the precursor alone, if its residues can form solids, and its carbon graphite, with no barrier": [0, 0.0052, 0, 0.043, 2.4, 7.3, 62], "C left in broken ligands by its first dose": [18, 17, 14, 14, 13, 12, 11], "at_400_°C_where_the_cycles_give_no_growth": {"left_on_each_nm2": {"C*": 6.8, "N*": 3.6}, "most_limiting_step": "C* + N* → CN*, in the dose and purge of NH3. Its barrier on the bare face is 2.21 eV. Made ten times faster both ways, it raises the growth a few cycles later from 0.021 to 0.12, the most of 46 tried that pile up no residue. Over the last 20 of 200 more cycles the mean growth is 0.12 with that haste, and 0.021 without."}}, "r²SCAN+rVV10": {"outcomes": {"50 to 400 °C": "no growth of Rh, with solid C favoured", "425 to 475 °C": "no growth of Rh", "500 to 650 °C": "self-limited growth"}, "°C": [100, 150, 200, 250, 300, 350, 400], "Rh in a cycle": [0, 0, 0, 0, 0, 0, 0.012], "Rh from the precursor alone, with no sink for its carbon": [0, 0, 0, 0, 0, 0, 0], "Rh from the precursor alone, if its residues can form solids, and its carbon graphite, with no barrier": [0, 0, 0, 0, 0.099, 2.2, 7.6], "C left in broken ligands by its first dose": [18, 20, 19, 16, 16, 15, 14], "at_400_°C_where_the_cycles_give_no_growth": {"left_on_each_nm2": {"C*": 6.9, "N*": 6.2}, "most_limiting_step": "C* + N* → CN*, in the dose and purge of NH3. Its barrier on the bare face is 2.33 eV. Made ten times faster both ways, it raises the growth a few cycles later from 0.012 to 0.048, the most of 38 tried that pile up no residue. Over the last 20 of 200 more cycles the mean growth is 0.048 with that haste, and 0.012 without."}}, "optB88-vdW": {"outcomes": {"50 to 450 °C": "no growth of Rh, with solid C favoured", "475 to 500 °C": "self-limited growth, with solid C favoured", "525 to 650 °C": "self-limited growth"}, "°C": [100, 150, 200, 250, 300, 350, 400], "Rh in a cycle": [0, 0, 0, 0, 0, 0, 0.017], "Rh from the precursor alone, with no sink for its carbon": [0, 0, 0, 0, 0, 0, 0], "Rh from the precursor alone, if its residues can form solids, and its carbon graphite, with no barrier": [0.0051, 0.0061, 0, 0, 2.8, 6.3, 43], "where_the_layer_swings_from_cycle_to_cycle_so_that_the_last_ones'_mean_is_given": "400 to 475 °C", "C left in broken ligands by its first dose": [19, 21, 16, 16, 16, 15, 15], "at_400_°C_where_the_cycles_give_no_growth": {"left_on_each_nm2": {"C*": 6.8, "N*": 2.0}}}, "RPBE": {"outcomes": {"50 to 125 °C": "no growth of Rh", "150 °C": "no growth of Rh, with solid C favoured", "175 to 650 °C": "no growth of Rh"}, "°C": [100, 150, 200, 250, 300, 350, 400], "Rh in a cycle": [0, 0, 0, 0, 0, 0, 0], "Rh from the precursor alone, with no sink for its carbon": [0, 0, 0, 0, 0, 0, 0], "Rh from the precursor alone, if its residues can form solids, and its carbon graphite, with no barrier": [0, 0, 0, 0, 0, 0, 0], "C left in broken ligands by its first dose": [0.38, 0.33, 0.29, 0.26, 0.26, 0.27, 0.28], "at_400_°C_where_the_cycles_give_no_growth": {"left_on_each_nm2": {"C*": 3.5, "N*": 0.85}, "most_limiting_step": "C* + N* → CN*, in the dose and purge of NH3. Its barrier on the bare face is 2.14 eV. Made ten times faster both ways, it raises the growth a few cycles later from 0.0003 to 0.0024, the most of 45 tried that pile up no residue. Over the last 20 of 200 more cycles the mean growth is 0.0024 with that haste, and 0.0003 without."}}, "rev-vdW-DF2, if every adsorbate crowds every other": {"50 to 625 °C": "no growth of Rh, with solid C favoured", "650 °C": "self-limited growth, with solid C favoured"}}, "one_simulated_cycle": {"about": "Cycle 16 of rev-vdW-DF2's simulation at 475 °C, on each nm². Only the largest amounts are given.", "doses": [{"dose": "Rh(acac)(cod)", "gases_given_off_less_taken_up": {"H2(g)": 2.8, "CO(g)": 0.58, "Rh(acac)(cod)(g)": -0.29, "N2(g)": 0.17, "HCN(g)": 0.0095}, "left_after_its_purge": {"C*": 8.1, "N*": 0.28}}, {"dose": "NH3", "gases_given_off_less_taken_up": {"H2(g)": 4500, "NH3(g)": -3000, "N2(g)": 1500, "HCN(g)": 3.2}, "left_after_its_purge": {"C*": 4.9, "N*": 0.64}}]}, "simulated_window_up_to_400_°C": {"rev-vdW-DF2": "none", "r²SCAN+rVV10": "none", "optB88-vdW": "none", "RPBE": "none", "agreement": "No functional has one.", "rev-vdW-DF2, if every adsorbate crowds every other": "none", "solids_within_a_cycle": "At 475 °C rev-vdW-DF2 favours solid C after Rh(acac)(cod), by 0.65 eV an atom. The model keeps such atoms on top, for another dose to remove, so a real film may be less pure, or that solid."}}